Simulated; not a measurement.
{"material": "amorphous Ti₅₅Bi₄₅ oxide", "nominal_atomic_percent": {"Bi": 16.22, "O": 63.96, "Ti": 19.82}, "how_its_cells_were_made": "The learned potential PET-MAD-S 1.6 cooled 6 melts of about 99 atoms (starting temperature 3400 to 3800 K) at 75 to 83 K/ps, with its pressure corrected to DFT's, to 45% of their starting temperature, and then to 300 K in a few ps. VASP, in r²SCAN+rVV10 without spin, then relaxed each glass's atoms and volume at 0 K. Springs kept the hot anions from pairing. So fast a quench leaves more disorder than a real glass has, and the composition may really crystallise or unmix.", "cell": "Number 4 of 6. One cell's values scatter about the glass's.", "atoms_in_the_cell": {"Bi": 16, "O": 64, "Ti": 20}, "structure": {"method": "A learned potential's quench, last relaxed in r²SCAN+rVV10 by our DFT code.", "cubic_cell_side_angstrom": 11.107, "positions_angstrom": {"Bi": [[3.47, 3.57, 3.72], [8.39, 7.64, 6.52], [6.12, 0.92, 0.78], [2.79, 7.56, 4.17], [10.71, 9.42, 4.67], [8.17, 3.96, 2.57], [7.0, 7.27, 11.1], [10.56, 6.65, 1.94], [3.94, 7.75, 8.72], [5.61, 4.06, 10.04], [7.94, 3.5, 6.48], [7.07, 8.9, 3.25], [2.62, 4.44, 7.62], [0.1, 4.97, 5.04], [8.69, 0.02, 7.03], [5.37, 5.86, 5.91]], "O": [[4.71, 7.93, 2.75], [3.28, 5.76, 2.39], [10.41, 6.7, 6.16], [9.29, 2.01, 7.78], [8.83, 8.36, 4.46], [10.25, 9.2, 6.73], [8.02, 0.29, 2.16], [2.83, 0.88, 2.98], [7.06, 9.59, 0.03], [1.49, 2.74, 1.18], [4.19, 1.85, 4.95], [5.04, 10.7, 9.68], [4.38, 2.28, 8.18], [3.07, 4.64, 10.59], [10.88, 10.17, 10.92], [8.7, 9.39, 9.02], [8.22, 2.46, 4.02], [4.21, 8.51, 6.78], [1.29, 2.92, 4.09], [10.16, 4.76, 0.31], [1.65, 6.35, 7.64], [9.35, 7.43, 11.09], [9.88, 2.06, 10.38], [4.43, 2.43, 0.03], [3.01, 4.79, 5.48], [3.71, 9.9, 4.75], [2.12, 8.95, 2.61], [9.49, 0.12, 4.76], [6.06, 10.71, 4.48], [5.7, 3.73, 6.21], [6.02, 8.09, 9.16], [6.97, 1.44, 6.42], [7.5, 0.6, 9.28], [6.79, 9.84, 7.24], [4.54, 5.81, 8.06], [2.23, 10.02, 0.36], [9.82, 2.6, 1.97], [5.53, 1.77, 2.66], [7.46, 5.71, 6.27], [6.31, 8.14, 5.13], [7.71, 5.58, 9.9], [10.61, 8.81, 2.1], [9.57, 5.02, 3.69], [0.65, 8.86, 8.96], [0.86, 6.54, 3.76], [0.25, 0.65, 8.6], [0.8, 3.2, 7.08], [4.43, 0.11, 6.88], [1.61, 8.59, 6.07], [2.57, 10.33, 8.22], [5.51, 4.91, 3.71], [4.74, 10.45, 1.91], [5.44, 5.52, 0.7], [9.87, 4.25, 8.7], [7.14, 6.81, 2.37], [0.08, 0.32, 2.64], [1.18, 6.61, 0.67], [10.11, 7.06, 8.71], [7.21, 2.82, 11.06], [1.45, 0.18, 5.43], [2.5, 1.04, 9.94], [7.17, 3.35, 8.47], [1.0, 3.21, 9.86], [3.76, 7.69, 0.25]], "Ti": [[0.64, 10.01, 1.48], [10.05, 8.68, 9.88], [1.34, 1.15, 3.84], [2.87, 6.07, 0.64], [4.67, 0.47, 3.55], [2.66, 10.15, 6.24], [2.59, 2.77, 10.87], [9.51, 5.6, 9.78], [1.21, 10.66, 9.57], [5.37, 6.16, 2.41], [6.77, 9.87, 9.42], [3.88, 0.54, 8.73], [10.99, 2.57, 8.46], [5.5, 9.64, 5.96], [5.23, 1.93, 6.5], [10.84, 3.07, 0.43], [8.19, 2.22, 9.53], [3.53, 9.15, 1.41], [0.4, 7.67, 7.4], [9.17, 1.1, 3.15]]}}, "density": {"method": "The volume that VASP's r²SCAN+rVV10 gave after the learned potential's quench.", "known_error": "It was 4% from the measured density (root mean square) in 45 oxide glasses and dense films.", "g_per_cm3": 6.45}, "thermal_conductivity": {"method": "Calculated by the harmonic theory of Allen and Feldman, in r²SCAN+rVV10 without spin, by our plane-wave PAW DFT code. That relaxed the cell's atoms again at its volume, to 0.003 eV/Å, and found its force constants by perturbation theory, at 500 eV and Γ. They were interpolated to 4×4×4 wavevectors, with the long-ranged forces of the Born charges. A mode's diffusivity sums its couplings to the others by the heat flux, and we gave that sum's delta function a Gaussian's standard deviation of 1 meV, which is four spacings of the lower half of the modes. The modes have Bose–Einstein statistics, and the structure is frozen at every temperature. Anharmonicity, the long free paths of sound waves, any electrons' heat and a film's interfaces are left out.", "known_error": "It usually reads low, and it failed its check on films. For about 55 bulk oxide glasses at room temperature, it gave a median 0.8 of the measured value, and 0.65 to 1.1 for eight in ten. About a quarter of those were measured as diffusivities, which we multiplied by our own heat capacities. For 19 oxide and nitride films the median was 0.8 too, but that range was 0.5 to 1.6, and it predicted the changes between one laboratory's films no better than assuming none. In–Zn and In–Ga–Zn oxides read 0.45 to 0.75, and no oxide of Hf or Zr could be checked. Other temperatures are nearly unchecked, and the cold values can be much lower still, as Si₃N₄'s was at 100 K.", "at_300_k_w_per_m_k": 0.752, "along_x_y_and_z_at_300_k_w_per_m_k": [0.78, 0.791, 0.687], "by_temperature_w_per_m_k": {"100 K": 0.352, "150 K": 0.503, "200 K": 0.615, "250 K": 0.695, "300 K": 0.752, "400 K": 0.825, "500 K": 0.865, "600 K": 0.89}}, "dielectric_response": {"method": "Perturbation theory in r²SCAN+rVV10 by our DFT code, on a shifted 2×2×2 mesh, with the ions' part from the harmonic modes at Γ. One soft mode can dominate that part in a cell.", "known_error": "These weren't themselves checked against measurements. In 356 oxide cells both constants were a median 2% above those of a method in VASP, whose static constant erred by about 25% against measured oxides. That one was 1.6 to 1.8 times too high for five of nine films with much La or Zr, and only 0.4 to 0.6 of the four highest measured constants, those of Nb₂O₅, SrTa₂O₆, LaLuO₃ and a bismuth borate.", "electronic_dielectric_constant": 5.44, "static_dielectric_constant": 35.3, "mean_born_charges_e": {"Bi": 4.54, "O": -2.67, "Ti": 4.92}}, "run_times": ["r²SCAN+rVV10 relaxation, perturbation theory with a field and Allen–Feldman sums in our DFT code (100 atoms): 644 s on 16 vCPUs (AMD EPYC)."]}